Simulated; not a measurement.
{"formula": "Ba2TaN3", "space_group": "C2/c", "property": "electronic permittivity and Born charges", "method": {"name": "HSE06 perturbation theory, with the ions held, on the structure from r²SCAN", "program": "dft", "known_error": "In our tests of HSE06 on 19 crystals without moments, the electronic permittivity was typically 2% from the measured one, and at worst 35% too low."}, "notes": ["Those differ slightly, which adds to the error of any difference between the runs, and can by itself fail a check.", "The indices and the reflectance, at normal incidence, hold well below the gap and above the vibrations, and the polarisability is by Clausius and Mossotti's relation. A single permittivity is a mean over directions, and the single index and the reflectance follow from the mean electronic permittivity. The principal indices are listed lowest first, and the birefringence is their spread.", "Tensors have x along a and y in the plane of a and b, and a Born tensor is that of the atom at its site's listed position, with a row for each direction of the field. An element's sites are numbered in the structure's order.", "The structure's stability wasn't tested in HSE06.", "The values leave out spin–orbit coupling.", "The remaining notes are on the crystal's structure and ground state.", "One of its competing phases is an azide, and r²SCAN makes azides too stable beside N₂. So an azide can seem stable though the real one would release energy by giving off N₂.", "The gap in r²SCAN is typically 20 to 30% too narrow, by our tests."], "caution": "Some of these results are doubtful; see the notes after them.", "values": {"electronic_permittivity": 5.35, "refractive_index": 2.31, "principal_refractive_indices": [2.285, 2.315, 2.34], "birefringence": 0.055, "reflectance_below_the_gap": 0.157, "electronic_polarisability_Å3_per_formula_unit": 17.2, "electronic_permittivity_tensor": [[5.38, 0, -0.04], [0, 5.22, 0], [-0.04, 0, 5.45]], "born_charges_e": [{"site": "Ba1", "mean": 2.55, "tensor": [[2.33, -0.02, -0.05], [-0.05, 2.49, -0.25], [0.07, -0.2, 2.83]]}, {"site": "Ba2", "mean": 2.78, "tensor": [[2.66, -0.05, 0.04], [-0.11, 2.97, 0.22], [-0.01, 0, 2.7]]}, {"site": "Ta", "mean": 3.53, "tensor": [[3.93, -0.04, -0.07], [0.15, 3.07, 0.46], [-0.13, -0.09, 3.6]]}, {"site": "N1", "mean": -3.0, "tensor": [[-4.83, 0, 2.05], [0, -1.16, 0], [1.98, 0, -3.01]]}, {"site": "N2", "mean": -2.87, "tensor": [[-4.06, 0, -1.81], [0, -1.54, 0], [-1.49, 0, -3.01]]}, {"site": "N3", "mean": -2.9, "tensor": [[-2.3, -0.47, 0.04], [-0.34, -4.03, 0.61], [-0.01, 0.74, -2.38]]}, {"site": "N4", "mean": -3.02, "tensor": [[-2.17, 0.11, -0.09], [0.17, -3.14, 1.09], [-0.17, 1.07, -3.75]]}]}, "structure": {"cell": {"a": 6.171, "b": 11.853, "c": 13.303, "beta": 91.19}, "sites": [["Ba", "8f", 0.2435, 0.1141, 0.4238], ["Ba", "8f", 0.2495, 0.1977, 0.859], ["Ta", "8f", 0.2403, 0.4972, 0.3336], ["N", "4e", 0, 0.0072, 0.25], ["N", "4e", 0, 0.5599, 0.25], ["N", "8f", 0.1911, 0.3428, 0.3713], ["N", "8f", 0.2255, 0.0903, 0.0503]], "relaxed_in": "r²SCAN", "starting_structure": "a calculated one from the Materials Project"}, "ground_state": {"method": "r²SCAN", "program": "dft", "energy_above_hull_meV_per_atom": 0, "magnetic_order": "none"}, "notes_on_the_results": {"notes": ["The field's k-mesh was a little too coarse. So HSE06's response is corrected by two thirds of the change that r²SCAN shows from that mesh to a converged one, since HSE06's electronic permittivity changed by about that share in our tests. Uncorrected, the mean electronic permittivity is 5.29."]}, "run_times": {"this_property": ["HSE06 single point (24 atoms, 12 k-points): 27 s on 16 vCPUs (AMD EPYC).", "HSE06 DFPT permittivity and Born charges with their ground state (24 atoms, 12 k-points): 17 min on 32 vCPUs (AMD EPYC).", "r²SCAN DFPT permittivity and Born charges with their ground state (24 atoms, 12 k-points): 2.0 min on 16 vCPUs (AMD EPYC).", "r²SCAN DFPT permittivity and Born charges with their ground state (24 atoms, 30 k-points, further k-points of its own for the field's response): 44 s on 16 vCPUs (AMD EPYC).", "Together these used 9.9 vCPU-hours."]}}